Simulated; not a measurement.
{"formula": "Ti2Ga3Al4", "space_group": "C2/m", "property": "plasma frequency and Fermi velocity", "method": {"name": "r²SCAN", "program": "The DFT code and BoltzTraP2 26.3.1", "known_error": "In our tests on 28 metals, its plasma frequencies missed the measured ones by 13% in the median and were mostly too high, most of all in the magnets Fe and FeSn, at 1.7 and 2.6 times the measured."}, "notes": ["BoltzTraP2 interpolated the bands from 404 irreducible k-points. The sums over the Fermi surface are at 300 K, without spin–orbit coupling. The plasma frequency is Drude's, unscreened. All electrons are taken to have one mean free path λ, which isn't calculated. Correlations that make electrons heavier are left out."], "structure": {"cell": {"a": 9.402, "b": 3.753, "c": 8.656, "beta": 111.81}, "sites": [["Ti", "4i", 0.347, 0, 0.7825], ["Ga", "2a", 0, 0, 0], ["Ga", "4i", 0.3224, 0, 0.4449], ["Al", "4i", 0.0131, 0, 0.672], ["Al", "4i", 0.3262, 0, 0.1092]], "relaxed_in": "r²SCAN", "starting_structure": "a calculated one from the Alexandria database"}, "values": {"plasma_frequency_eV": 3.3, "rms_fermi_velocity_1e5_m_per_s": 4.1, "resistivity_times_mean_free_path_1e-16_ohm_m2": 19.9, "lowest_plasma_frequency_eV": 2.99, "highest_plasma_frequency_eV": 3.78, "resistivity_times_mean_free_path_along_best_axis_1e-16_ohm_m2": 16.4, "resistivity_times_mean_free_path_along_worst_axis_1e-16_ohm_m2": 22.6}, "ground_state": {"method": "r²SCAN", "program": "dft", "energy_above_hull_meV_per_atom": 84, "magnetic_order": "none"}, "notes_on_the_results": {"notes": ["The plasma frequency is 3.78 eV at 9° from the normal to the bc plane, 3.08 along b and 2.99 at 9° from c, with a root mean square of 3.30. On their own k-mesh, these sums have 0.39 states per eV and atom at the Fermi level.", "The resistivity times λ is 16.4 × 10⁻¹⁶ Ω m² at 3° from a, 22.1 along b and 22.6 at 3° from the normal to the ab plane, with a harmonic mean of 19.9."]}, "run_times": {"this_property": ["r²SCAN single point with band energies, 3 runs (9 atoms, 384 k-points): from 7 s (bands at 164 k-points) to 11 s (bands at 404 k-points) on 16 vCPUs (AMD EPYC), summing to 26 s.", "BoltzTraP2, band interpolation and Boltzmann transport, 2 runs (9 atoms, 6 bands): 5 s (164 irreducible k-points) and 5 s (404 irreducible k-points) on 4 vCPUs (AMD EPYC).", "Together these used 7.6 vCPU-minutes."]}}